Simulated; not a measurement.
{"formula": "LaMgRh2", "space_group": "P4/mmm", "property": "relaxed structure and formation energy", "method": {"name": "r²SCAN", "program": "dft", "known_error": "On alloys and other crystals with few anions or none in our tests, it missed measured formation enthalpies by 0.05 eV per atom and volumes by 1.5% on average. Its competing phases and elements may have used any of our builds. Put on one zero, their energies agreed within 0.13 meV per atom in nine of ten, but about one magnetic run in fifty ended in another state."}, "notes": ["A learned potential took the relaxation's first steps, and DFT finished it. No distortion of lower symmetry was looked for, except any that an order of spins or orbitals brings, so the crystal may be unstable against one.", "The hull is built from a list of measured and predicted phases of these elements, in the same method. Most of those were relaxed by a learned potential and then loosely by DFT, which in a few left the potential's cell as it was.", "In our tests the cohesive energies of 22 transition metals missed by 0.4 eV per atom on average, and a compound carries its elements' errors in proportion.", "The states at the Fermi level are averaged over about 0.1 eV.", "The formation energy is relative to double hcp La, hcp Mg and fcc Rh."], "caution": "Some of these results are doubtful; see the notes after them.", "structure": {"cell": {"a": 4.554, "c": 3.605}, "sites": [["La", "1a", 0, 0, 0], ["Mg", "1c", 0.5, 0.5, 0], ["Rh", "2e", 0, 0.5, 0.5]], "relaxed_in": "r²SCAN", "before_relaxation": {"source": "a calculated one from the Alexandria database", "space_group": "P4/mmm", "cell": {"a": 4.58, "c": 3.628}, "sites": [["La", "1a", 0, 0, 0], ["Mg", "1c", 0.5, 0.5, 0], ["Rh", "2e", 0, 0.5, 0.5]]}}, "values": {"formation_energy_eV_per_atom": -0.581, "energy_above_hull_meV_per_atom": 58, "cohesive_energy_eV_per_atom": 4.71, "band_gap_eV": 0.0, "states_at_fermi_level_per_eV_per_atom": 0.31, "unenhanced_sommerfeld_coefficient_mJ_per_K2_per_mol_of_atoms": 0.73, "density_g_per_cm3": 8.2, "volume_Å3_per_atom": 18.69, "magnetic_order": "none", "dimensions_of_bonding": 3, "is_polar": false, "nearest_neighbours_Å": {"La–Rh": 2.9, "Mg–Rh": 2.9}, "neighbours": {"La": "8 Rh at 2.90 Å, 4 Mg at 3.22 Å and 2 La at 3.60 Å", "Mg": "8 Rh at 2.90 Å and 4 La at 3.22 Å", "Rh": "4 La at 2.90 Å, 4 Mg at 2.90 Å and 4 Rh at 3.22 Å"}, "shortest_distances_of_other_pairs_Å": {"Mg–Mg": 3.6}, "lowest_mixture_of_other_formulas": [{"formula": "Mg3Rh2", "space_group": "I4/mmm", "share_of_atoms": 0.417, "formation_energy_eV_per_atom": -0.446, "structure_is_by_analogy": true}, {"formula": "LaRh", "space_group": "P6_3/mmc", "share_of_atoms": 0.333, "formation_energy_eV_per_atom": -0.812, "structure_is_from": "Alexandria"}, {"formula": "LaRh2", "space_group": "Fd-3m", "share_of_atoms": 0.25, "formation_energy_eV_per_atom": -0.731, "structure_is_from": "the Materials Project"}], "energy_above_that_mixture_meV_per_atom": 58}, "notes_on_the_results": {"notes": ["Learned potentials relaxed some other structures of this formula and put them higher, and DFT didn't calculate them, so one may still be lower. The nearest is in space group Fm-3m, and is estimated to lie about 30 meV per atom higher.", "The relaxed crystal is itself among the listed phases, one from Alexandria.", "No lower state came from starting with parallel spins."]}, "run_times": {"relaxation_and_ground_state": ["The learned potential PET-MAD, first guess at the structure, which DFT may not use (4 atoms): 11 s on 4 vCPUs (AMD EPYC).", "r²SCAN single point, 4 runs (4 atoms): from 5 s (432 k-points, light settings) to 8 s (432 k-points, spin-polarised, light settings) on 4 vCPUs (AMD EPYC), summing to 26 s.", "r²SCAN relaxation (4 atoms, 504 k-points, 5 steps): 11 s on 4 vCPUs (AMD EPYC).", "r²SCAN relaxation (4 atoms, 2,816 k-points, 5 steps): 9 s on 16 vCPUs (AMD EPYC).", "r²SCAN single point with band energies (4 atoms, 588 k-points, bands at 265 k-points): 10 s on 4 vCPUs (AMD EPYC).", "Together these used 6.3 vCPU-minutes."]}}